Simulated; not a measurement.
{"formula": "CaMn2As2", "space_group": "P-3m1", "property": "pair of antisites", "of": {"defect": "Ca and Mn on each other's sites", "charge": 0}, "method": {"name": "r²SCAN supercell, relaxed in a fixed cell", "program": "dft", "known_error": "It wasn't checked against measurement; in our tests larger cells changed it by up to 0.52 eV, and may change it by more where the two atoms aren't neighbours or leave their sites."}, "notes": ["Two nearby atoms of unlike elements, from among As, Ca and Mn, were exchanged in an antiferromagnetic supercell of 60 atoms that repeats every 11.0 Å, and all atoms were relaxed in the fixed cell.", "Only the neutral defect was calculated, though in a crystal with a gap a charged one may cost less.", "The remaining notes are on the crystal's structure and ground state.", "A non-collinear magnetic order, of which none was calculated, may be lower.", "r²SCAN can choose the wrong magnetic order, or give one to a crystal that really has none."], "caution": "The crystal's structure or ground state is in some doubt; see the notes after the results.", "values": {"energy_to_exchange_two_nearby_atoms_eV": 2.43}, "structure": {"cell": {"a": 4.225, "c": 6.968}, "sites": [["Ca", "1a", 0, 0, 0], ["Mn", "2d", "1/3", "2/3", 0.3797], ["As", "2d", "1/3", "2/3", 0.7414]], "relaxed_in": "r²SCAN", "starting_structure": "a calculated one from the Materials Project"}, "ground_state": {"method": "r²SCAN", "program": "dft", "energy_above_hull_meV_per_atom": 0, "magnetic_order": "antiferromagnetic"}, "notes_on_the_results": {"notes": ["The cheapest pair that stays exchanged is Ca–Mn (3.60 Å), whose exchange takes 2.43 eV.", "The mean distance to the atoms that were nearest to each site goes from 3.03 to 3.06 Å with Mn on Ca's site (6 As, which end at 2.61 to 3.61 Å) and from 2.57 to 2.77 Å with Ca on Mn's site (4 As). Those atoms are each site's nearest before the swap, and needn't be so afterwards. The distances that shorten by 0.4 Å or more, to under 3.6 Å, are 2 As–Mn from 3.03 to 2.62 Å, 1 Mn–Mn from 3.60 to 3.07 Å and 1 Mn–Mn from 3.60 to 3.17 Å. One Mn atom moves by 0.7 Å.", "The exchanged atoms' moments: Mn +4.3 μB, against +4.0 on its own site. Each is counted in a sphere whose size follows the atom's shortest bond, so part of a change can come from that. The crystal's gap in r²SCAN is 0.39 eV, and the swap leaves no level deep in it, and no free electrons or holes.", "A learned potential (PET-OMat) gave DFT its first guesses, and found no other low minimum by pushing the atoms around this pair, leaving aside any in which it goes back. Also relaxed: As–Mn (2.58 Å), 3.25 eV higher; As–Ca (5.71 Å) from a pushed guess, 4.38 eV higher; As–Ca (5.71 Å) from its first guess, 4.58 eV higher. As–Ca (3.03 Å) doesn't count, since on relaxing one of the two atoms goes back to its own site. Further pairs were relaxed only with that potential, which puts As–Mn (2.52 Å) and As–Ca (5.20 Å) higher, though it can misrank them.", "The remaining notes are on the crystal's structure and ground state.", "Learned potentials relaxed some other structures of this formula and put them higher, and DFT didn't calculate them, so one may still be lower.", "In rougher runs, whose k-points may differ, another magnetic order lies only 0.3 meV per Mn above the one that is given, and has a gap in r²SCAN that is about 0.6 eV wider.", "Without a U, the gap in r²SCAN of a compound with moments on an open d shell can be several times too narrow."]}, "run_times": {"this_property": ["The learned potential PET-OMat, relaxations of a supercell with an antisite pair, 2 runs (60 atoms): 70 s (2 defect positions) and 88 s (4 defect positions) on 16 vCPUs (AMD EPYC).", "r²SCAN relaxation in a fixed cell, 8 runs (60 atoms, 3×3×3 k-mesh, spin-polarised): from 2.4 min (4 steps) to 17 min (19 steps) on 16 vCPUs (AMD EPYC), summing to 69 min.", "r²SCAN single point, 4 runs (60 atoms, spin-polarised): from 2.3 min to 4.8 min (both of those: 3×3×3 k-mesh) on 16 vCPUs (AMD EPYC), summing to 13 min.", "r²SCAN single point, 2 runs (5 atoms, spin-polarised): 19 s (324 k-points) and 22 s (384 k-points) on 4 vCPUs (AMD EPYC).", "Together these used 23 vCPU-hours.", "Its runs, timed or not, include those on the perfect crystal."]}}